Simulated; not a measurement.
{"formula": "Au5Al2", "space_group": "C2/c", "property": "Bader charges", "method": {"name": "r²SCAN, with Bader's analysis of the density", "program": "our DFT code", "known_error": "In our tests on over 100 crystals, our DFT code's and VASP's mean charges of an element differed by 0.01 e in the median, and by about 0.3 e at most, in perchlorates, where our DFT code's match a calculation with all the electrons."}, "notes": ["Sites are numbered by element in the order of the structure's list, and are given only where an element's atoms differ by 0.05 e or more.", "A Bader charge is not an oxidation state: in a salt it's usually smaller, and in an alloy it also counts how the atoms share the space.", "Our own script averages the atoms' charges, and gives any maximum of the density on a bond between two like atoms of a non-metal or metalloid to those atoms.", "Electrons between the atoms, as in an electride, count as an atom's unless the density has a maximum there.", "The values leave out spin–orbit coupling."], "values": {"mean_charges_e": {"Au": -0.8, "Al": 1.99}, "charges_of_unlike_sites_e": {"Au1": -0.75, "Au2": -0.72, "Au3": -0.9}, "mean_basin_volumes_Å3": {"Au": 21.6, "Al": 6.3}}, "structure": {"cell": {"a": 13.535, "b": 6.403, "c": 6.2, "beta": 116.23}, "sites": [["Au", "4e", 0, 0.0396, 0.25], ["Au", "8f", 0.0862, 0.3421, 0.6387], ["Au", "8f", 0.2343, 0.0179, 0.4707], ["Al", "8f", 0.1249, 0.2621, 0.1046]], "relaxed_in": "r²SCAN", "starting_structure": "a calculated one from the Alexandria database"}, "ground_state": {"method": "r²SCAN", "program": "our DFT code", "energy_above_hull_meV_per_atom": 14, "magnetic_order": "none"}, "run_times": {"this_property": ["Our DFT code, r²SCAN single point with Bader charges (14 atoms, 384 k-points): 22 s on 16 vCPUs (AMD EPYC)."]}}